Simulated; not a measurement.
{"material": "amorphous SiO₂/largely crystalline HfO₂ with an oxide layer of 75% Nb and 25% Ta", "family": "dipole layers between amorphous silica and largely crystalline hafnia", "design": {"dopant": "Ta", "codopant": "Nb", "share": 75}, "added_cations_1e14_per_cm2": {"Nb": 5.44, "Ta": 1.81}, "method": "Learned potentials made this structure. NEP89 quenched the two films, and PET-MAD relaxed them, and then, with every mass set to 25 u, melted the middle of the stack at 5000 K, held it at 3200 K for 4.5 ps, cooled it to 1400 K in 9 ps and then to 100 K, and relaxed it. r²SCAN at 500 eV (PAW, Γ point, dipole correction) then relaxed it for up to 12 steps, towards 0.12 eV/Å. Atoms tagged 0 stayed where the potentials put them, and those tagged 2 moved as one body. The undoped stacks' and crystalline oxides' values were calculated beforehand in the DFT code, with the same PAW files. A threshold shift is the vacuum step of a blank, which is the same stack with a layer of HfO₂, less this stack's.", "check_against_measurements": "This method missed its check: for six elements, differences between mean shifts were 0.32 V off, where 0.25 was allowed and predicting no change gives 0.44. That supports a large change's direction, and not its size. The other quantities are unchecked. No measured shift was compared for Nb.", "limits": "There is no silicon channel, gate metal or fixed charge, and the layer was put at the interface by hand. The potentials have no explicit long-range electrostatics. PET-MAD's energies favour large dipoles more than r²SCAN's do, so it probably exaggerates differences between layers. The slab's free faces can set its gap. The melt's height is fixed by an assumed volume for each oxide, which the added thickness mostly repeats.", "note": "This is one small glass. Its step scatters from glass to glass by 0.6 to 1.2 V, depending on the layer, so only the mean of many is a prediction. A state's shares are as the DFT code divides it among the atoms, and another division would give other shares.", "zero_of_the_shifts": "The blank only adds HfO₂ to HfO₂, which should shift nothing, yet its vacuum step lies 0.26 ± 0.05 V from that of the stack with no layer, for an unknown cause. So the zero of these shifts is unsure by about that much, and those from the blank were mostly more negative than the measured ones.", "threshold_shift_of_all_cells_V": {"mean": -0.292, "standard_error": 0.065, "cells": 128, "mean_from_the_stack_with_no_layer": -0.027}, "r2SCAN": {"vacuum_step_hafnia_less_silica_eV": -1.708, "slab_gap_eV": 3.283, "highest_filled_state_shares": {"Si": 0.03, "O": 0.97, "Hf": 0.0, "Nb": 0.01, "Ta": 0.0}, "lowest_empty_state_shares": {"Si": 0.0, "O": 0.32, "Hf": 0.02, "Nb": 0.65, "Ta": 0.0}, "threshold_shift_V": 0.165, "largest_force_left_eV_per_angstrom": 0.252, "dopants": {"Nb": {"effective_coordination_number": 4.45, "oxygen_bond_angstrom": 1.903, "share_of_its_oxygens_on_Si": 0.24, "share_of_its_oxygens_on_Hf": 0.52}, "Ta": {"effective_coordination_number": 5.13, "oxygen_bond_angstrom": 1.965, "share_of_its_oxygens_on_Si": 0.09, "share_of_its_oxygens_on_Hf": 0.73}}, "Si_O_Si_bridges": 45, "oxygens_on_one_Si": 7, "O_O_bonds": 0}, "structure_from_the_learned_potentials": {"cell_angstrom": [10.5, 10.5, 30.0], "elements": "Si O Si Si Si O O O O Si O O Si O O O O O Si O O Si O O Si Si O Si O Si O O O O Si O O Si O Si O O O Si Si O Si Si Si O Si O O O Si O O O O O O O O Si O O O O O Si O O Hf O Hf O O O O O O Hf O O O Hf Hf O Hf O O Hf Hf Hf O O Hf O Hf O O Hf Hf Hf O Hf O O O Hf O O Hf Hf Hf O O O O O O Hf O O Hf O O O O O O O O O O Hf O O Hf Hf O O O O Nb O Nb O O O O O Nb O O O O Ta O O O Ta Nb O Nb O O O O Nb O O", "tags": "0000100111000100000111001101100111011011100001101100001110011011110010002212121222122121222221112111211221222211221221211221112222211111121111111111111111111111111111111111", "positions_angstrom": [[8.664, 9.329, 6.35], [10.185, 8.838, 6.289], [7.684, 6.596, 6.203], [7.259, 2.282, 8.629], [7.821, 9.58, 12.796], [2.057, 10.131, 6.271], [5.978, 1.662, 7.835], [8.762, 5.782, 11.214], [2.185, 8.027, 13.204], [2.849, 2.419, 9.157], [9.453, 3.037, 5.356], [3.985, 9.291, 7.746], [4.941, 5.082, 6.376], [10.058, 10.268, 9.703], [10.035, 4.465, 7.605], [1.264, 8.725, 8.335], [8.048, 9.364, 7.87], [1.68, 3.224, 8.402], [7.469, 8.053, 8.67], [4.848, 7.643, 11.985], [3.634, 7.306, 9.696], [1.872, 6.514, 12.909], [6.226, 5.941, 5.86], [8.746, 0.332, 5.74], [5.306, 4.39, 9.3], [4.154, 6.524, 11.04], [8.416, 2.32, 7.514], [9.113, 0.786, 10.539], [4.227, 3.197, 9.365], [5.539, 1.998, 6.29], [4.389, 0.881, 6.019], [10.052, 2.072, 10.81], [10.13, 7.734, 10.16], [7.771, 1.286, 9.788], [3.386, 0.126, 7.06], [2.373, 2.265, 10.718], [0.504, 4.865, 10.058], [2.026, 5.938, 6.224], [8.652, 0.195, 11.972], [4.851, 9.277, 11.832], [6.789, 3.719, 9.224], [6.88, 1.986, 5.367], [7.811, 8.13, 5.602], [4.512, 8.522, 9.048], [0.859, 4.606, 8.519], [1.49, 9.936, 14.342], [2.009, 9.59, 12.641], [1.22, 8.806, 6.713], [10.242, 5.15, 11.462], [5.181, 5.352, 10.591], [9.922, 4.499, 5.976], [8.8, 5.603, 5.581], [1.813, 5.718, 7.825], [5.887, 7.891, 8.529], [8.851, 7.408, 11.114], [10.452, 3.908, 12.45], [6.26, 9.751, 12.436], [4.932, 5.23, 7.98], [3.539, 5.602, 5.758], [1.627, 9.16, 11.027], [3.467, 3.892, 15.853], [0.9, 5.006, 5.46], [4.777, 9.602, 10.238], [0.584, 8.997, 9.803], [7.648, 8.044, 10.246], [8.59, 8.162, 12.52], [4.967, 3.49, 6.066], [1.839, 7.519, 5.971], [0.431, 6.402, 12.231], [8.409, 1.913, 5.943], [7.998, 6.759, 7.818], [3.024, 1.074, 8.304], [6.288, 5.264, 23.118], [7.4, 3.514, 22.827], [2.064, 8.701, 19.295], [10.122, 0.012, 22.63], [8.434, 0.15, 19.075], [7.731, 1.765, 24.641], [0.689, 7.004, 19.029], [4.922, 1.762, 24.593], [10.12, 3.507, 22.626], [3.624, 0.012, 24.216], [8.123, 2.275, 17.384], [2.152, 0.011, 22.824], [7.402, 0.017, 22.828], [10.254, 6.832, 17.123], [1.037, 1.762, 23.107], [1.889, 2.856, 13.788], [1.038, 8.762, 23.109], [2.48, 8.763, 24.639], [2.479, 1.764, 24.633], [8.876, 3.512, 24.214], [1.038, 5.26, 23.108], [7.457, 1.918, 19.498], [5.963, 0.165, 19.046], [2.967, 5.829, 11.913], [6.289, 8.766, 23.116], [6.09, 7.02, 18.856], [9.913, 7.136, 20.63], [8.225, 6.544, 19.886], [4.872, 0.015, 22.634], [4.723, 6.991, 20.44], [10.223, 3.361, 20.495], [8.876, 0.014, 24.216], [7.733, 5.263, 24.644], [2.073, 1.56, 18.975], [10.174, 1.763, 24.586], [4.923, 5.263, 24.592], [2.151, 7.012, 22.826], [6.286, 1.765, 23.117], [6.041, 8.757, 20.894], [3.512, 8.769, 20.756], [3.625, 7.011, 24.218], [3.622, 3.512, 24.217], [9.918, 0.065, 20.509], [10.119, 7.011, 22.626], [4.922, 8.762, 24.589], [3.792, 4.471, 18.501], [2.479, 5.262, 24.638], [9.442, 7.709, 15.508], [6.032, 1.822, 21.005], [8.878, 7.012, 24.217], [7.732, 8.768, 24.643], [0.871, 1.675, 20.986], [4.59, 3.642, 20.488], [5.948, 5.233, 20.856], [4.871, 7.012, 22.633], [10.174, 5.26, 24.583], [4.871, 3.512, 22.634], [2.151, 3.514, 22.821], [10.174, 8.757, 24.585], [3.257, 7.036, 18.916], [0.811, 8.72, 20.985], [3.354, 5.314, 20.774], [8.776, 8.857, 20.737], [7.369, 8.801, 19.223], [0.479, 5.285, 20.892], [7.4, 7.016, 22.833], [4.602, 0.022, 20.553], [5.014, 0.351, 17.217], [1.532, 1.264, 16.845], [8.393, 3.896, 19.642], [6.179, 4.936, 17.038], [1.628, 3.574, 19.431], [1.031, 2.297, 11.988], [0.002, 3.343, 15.805], [1.731, 4.019, 15.192], [8.734, 5.579, 17.547], [3.758, 9.963, 15.962], [5.725, 1.993, 16.298], [6.772, 9.459, 16.982], [3.514, 1.774, 20.491], [1.91, 10.037, 16.082], [10.4, 2.204, 18.662], [8.95, 8.284, 17.902], [9.719, 0.132, 16.278], [3.88, 1.989, 17.898], [7.265, 5.288, 18.712], [3.601, 10.024, 12.558], [3.397, 10.215, 18.675], [6.017, 3.418, 18.939], [8.474, 9.218, 16.119], [2.152, 5.369, 19.031], [1.366, 8.524, 17.072], [9.827, 1.962, 16.924], [7.904, 9.776, 14.399], [8.845, 1.796, 20.936], [0.888, 10.376, 19.105], [1.326, 5.351, 17.194], [4.929, 3.531, 17.066], [1.08, 0.545, 12.428], [1.76, 5.666, 14.321]]}, "structure_after_r2SCAN": {"cell_angstrom": [10.5, 10.5, 30.0], "elements": "Si O Si Si Si O O O O Si O O Si O O O O O Si O O Si O O Si Si O Si O Si O O O O Si O O Si O Si O O O Si Si O Si Si Si O Si O O O Si O O O O O O O O Si O O O O O Si O O Hf O Hf O O O O O O Hf O O O Hf Hf O Hf O O Hf Hf Hf O O Hf O Hf O O Hf Hf Hf O Hf O O O Hf O O Hf Hf Hf O O O O O O Hf O O Hf O O O O O O O O O O Hf O O Hf Hf O O O O Nb O Nb O O O O O Nb O O O O Ta O O O Ta Nb O Nb O O O O Nb O O", "tags": "0000100111000100000111001101100111011011100001101100001110011011110010002212121222122121222221112111211221222211221221211221112222211111121111111111111111111111111111111111", "positions_angstrom": [[8.664, 9.329, 6.35], [10.185, 8.838, 6.289], [7.684, 6.596, 6.203], [7.259, 2.282, 8.629], [7.978, 9.561, 12.828], [2.057, 10.131, 6.271], [5.978, 1.662, 7.835], [8.82, 5.778, 11.186], [1.826, 8.144, 12.85], [2.85, 2.416, 9.154], [9.453, 3.037, 5.356], [3.985, 9.291, 7.746], [4.941, 5.082, 6.376], [9.909, 10.102, 9.59], [10.035, 4.465, 7.605], [1.264, 8.725, 8.335], [8.048, 9.364, 7.87], [1.68, 3.224, 8.402], [7.469, 8.053, 8.67], [4.929, 7.635, 11.97], [3.62, 7.346, 9.716], [1.875, 6.567, 12.896], [6.226, 5.941, 5.86], [8.746, 0.332, 5.74], [5.304, 4.388, 9.294], [4.181, 6.546, 11.031], [8.416, 2.32, 7.514], [9.146, 0.726, 10.465], [4.224, 3.204, 9.354], [5.539, 1.998, 6.29], [4.389, 0.881, 6.019], [10.275, 1.866, 10.614], [10.409, 7.737, 10.44], [7.79, 1.32, 9.811], [3.386, 0.126, 7.06], [2.423, 2.184, 10.714], [0.539, 4.823, 10.094], [2.026, 5.938, 6.224], [8.746, 0.167, 11.935], [5.014, 9.266, 11.81], [6.786, 3.719, 9.218], [6.88, 1.986, 5.367], [7.811, 8.13, 5.602], [4.512, 8.522, 9.048], [0.859, 4.606, 8.519], [2.166, 9.916, 14.365], [2.129, 9.726, 12.535], [1.22, 8.806, 6.713], [10.213, 5.008, 11.496], [5.18, 5.358, 10.58], [9.922, 4.499, 5.976], [8.8, 5.603, 5.581], [1.813, 5.718, 7.825], [5.887, 7.891, 8.529], [8.979, 7.397, 11.133], [10.211, 3.641, 12.346], [6.394, 9.697, 12.525], [4.932, 5.23, 7.98], [3.539, 5.602, 5.758], [1.744, 9.603, 10.853], [4.242, 3.848, 15.454], [0.9, 5.006, 5.46], [4.943, 9.58, 10.217], [0.644, 9.056, 9.806], [7.823, 8.038, 10.21], [8.659, 8.109, 12.543], [4.967, 3.49, 6.066], [1.839, 7.519, 5.971], [0.43, 6.031, 12.511], [8.409, 1.913, 5.943], [7.998, 6.759, 7.818], [3.024, 1.074, 8.304], [7.182, 5.26, 23.071], [8.294, 3.51, 22.781], [2.919, 8.706, 19.249], [11.015, 0.008, 22.583], [9.221, 0.118, 19.08], [8.624, 1.761, 24.595], [1.522, 6.981, 18.894], [5.816, 1.758, 24.547], [11.014, 3.503, 22.579], [4.518, 0.008, 24.17], [8.953, 2.31, 17.356], [3.046, 0.007, 22.778], [8.295, 0.013, 22.781], [11.087, 6.922, 16.929], [1.93, 1.758, 23.06], [2.204, 3.287, 13.445], [1.932, 8.758, 23.063], [3.374, 8.759, 24.592], [3.373, 1.76, 24.586], [9.77, 3.508, 24.168], [1.932, 5.256, 23.061], [8.292, 1.932, 19.403], [6.744, 0.413, 18.965], [2.965, 5.918, 11.882], [7.183, 8.762, 23.069], [6.908, 6.895, 18.776], [10.832, 7.084, 20.558], [9.102, 6.646, 19.69], [5.766, 0.011, 22.587], [5.591, 6.945, 20.383], [11.097, 3.389, 20.425], [9.769, 0.01, 24.17], [8.626, 5.259, 24.597], [2.913, 1.6, 18.902], [11.068, 1.759, 24.539], [5.816, 5.259, 24.546], [3.044, 7.008, 22.779], [7.18, 1.761, 23.07], [6.938, 8.774, 20.785], [4.407, 8.776, 20.681], [4.518, 7.007, 24.171], [4.516, 3.508, 24.17], [10.753, 0.091, 20.466], [11.013, 7.007, 22.579], [5.816, 8.758, 24.542], [4.53, 4.689, 17.862], [3.373, 5.258, 24.592], [10.201, 7.822, 15.352], [6.93, 1.862, 20.985], [9.772, 7.008, 24.171], [8.626, 8.764, 24.596], [1.754, 1.718, 20.923], [5.562, 3.581, 20.532], [6.864, 5.24, 20.907], [5.765, 7.008, 22.586], [11.068, 5.256, 24.536], [5.765, 3.508, 22.587], [3.045, 3.51, 22.774], [11.068, 8.753, 24.539], [4.115, 7.078, 18.865], [1.722, 8.644, 20.935], [4.329, 5.208, 20.488], [9.71, 8.827, 20.682], [8.314, 8.662, 19.18], [1.275, 5.269, 20.927], [8.294, 7.012, 22.786], [5.48, 0.027, 20.478], [5.856, 0.376, 17.14], [2.287, 1.2, 16.816], [9.253, 3.951, 19.54], [7.077, 4.814, 16.842], [2.494, 3.654, 19.276], [1.062, 2.282, 11.962], [0.854, 3.329, 15.773], [2.441, 4.182, 15.025], [9.569, 5.635, 17.37], [4.606, 9.994, 15.859], [6.559, 1.943, 16.109], [7.535, 9.406, 17.068], [4.406, 1.799, 20.385], [2.765, 10.026, 16.028], [11.242, 2.197, 18.613], [9.82, 8.353, 17.742], [10.359, 0.196, 16.112], [4.681, 2.088, 17.729], [8.144, 5.274, 18.539], [3.746, 10.015, 12.467], [4.234, 10.252, 18.598], [6.781, 3.488, 18.849], [9.161, 9.256, 16.011], [3.095, 5.382, 18.665], [2.204, 8.513, 17.008], [10.65, 1.963, 16.863], [8.258, 9.775, 14.414], [9.71, 1.836, 20.843], [1.742, 10.385, 19.1], [2.107, 5.393, 16.953], [5.731, 3.51, 16.761], [1.12, 0.614, 12.708], [2.185, 5.976, 14.405]]}, "run_times": ["melt and quench of 2 cells with the learned potential PET-MAD, 64 runs (172 atoms): 2,526 to 6,703 s each on 4 vCPUs (AMD EPYC, Intel Xeon).", "r²SCAN relaxation, 128 runs (172 atoms): 105 to 1,336 s each on 16 vCPUs (AMD EPYC, Intel Xeon).", "HSE06 single point, 4 runs (172 atoms): 536 to 884 s each on 16 vCPUs (AMD EPYC)."]}